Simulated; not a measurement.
{"formula": "TiV2Pd", "space_group": "Ama2", "property": "plasma frequency and Fermi velocity", "method": {"name": "r²SCAN", "program": "The DFT code and BoltzTraP2 26.3.1", "known_error": "In our tests on 28 metals, its plasma frequencies missed the measured ones by 13% in the median and were mostly too high, most of all in the magnets Fe and FeSn, at 1.7 and 2.6 times the measured."}, "notes": ["BoltzTraP2 interpolated the bands from 1810 irreducible k-points. The sums over the Fermi surface are at 300 K, without spin–orbit coupling. The plasma frequency is Drude's, unscreened. All electrons are taken to have one mean free path λ, which isn't calculated. Correlations that make electrons heavier are left out.", "These are the figures of the magnetic order that is given, and can change much with that order.", "The remaining notes are on the crystal's structure and ground state.", "r²SCAN can give a metal moments that are too large, or that the real one lacks, and can choose the wrong order."], "caution": "The crystal's structure or ground state is in some doubt; see the notes after the results.", "values": {"plasma_frequency_eV": 1.74, "rms_fermi_velocity_1e5_m_per_s": 1.4, "resistivity_times_mean_free_path_1e-16_ohm_m2": 25.3, "lowest_plasma_frequency_eV": 1.57, "highest_plasma_frequency_eV": 1.84, "resistivity_times_mean_free_path_along_best_axis_1e-16_ohm_m2": 22.4, "resistivity_times_mean_free_path_along_worst_axis_1e-16_ohm_m2": 30.8, "spin_polarisation_of_current_percent": -2}, "structure": {"cell": {"a": 4.849, "b": 6.965, "c": 6.936}, "sites": [["Ti", "4b", 0.25, 0.1292, 0], ["V", "4a", 0, 0, 0.382], ["V", "4b", 0.25, 0.3802, 0.2486], ["Pd", "4b", 0.25, 0.2541, 0.6262]], "relaxed_in": "r²SCAN", "starting_structure": "a calculated one from the Open Quantum Materials Database"}, "ground_state": {"method": "r²SCAN", "program": "dft", "energy_above_hull_meV_per_atom": 53, "magnetic_order": "ferrimagnetic"}, "notes_on_the_results": {"notes": ["The plasma frequency is 1.84 eV along c, 1.79 along b and 1.57 along a, with a root mean square of 1.74.", "The resistivity times λ is 22.4 × 10⁻¹⁶ Ω m² along c, 24.1 along b and 30.8 along a, with a harmonic mean of 25.3.", "The mean plasma frequency is 1.22 eV for the majority spin and 1.24 eV for the minority spin, which add in squares. In these sums the two spins have 0.48 and 0.37 states per eV and atom, with root-mean-square velocities of 1.31 and 1.52 × 10⁵ m/s. With one relaxation time, the current's spin polarisation is 2%, in favour of the minority spin.", "The remaining notes are on the crystal's structure and ground state.", "In its magnetic order, a distortion shifts atoms by up to 0.02 Å, which is averaged out in the structure that is given."]}, "run_times": {"this_property": ["r²SCAN single point with band energies, 12 runs (16 atoms, 7×7×7 k-mesh, spin-polarised): from 99 s (bands at 88 k-points) to 3.4 min (bands at 320 k-points) on 16 vCPUs (AMD EPYC), summing to 32 min.", "BoltzTraP2, band interpolation and Boltzmann transport, 4 runs (16 atoms, 22 bands): from 6 s (88 irreducible k-points) to 21 s (1,810 irreducible k-points) on 4 vCPUs (AMD EPYC), summing to 41 s.", "Together these used 8.6 vCPU-hours."]}}